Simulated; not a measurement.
{"material": "amorphous SiO₂/largely crystalline HfO₂ with an oxide layer of In", "family": "dipole layers between amorphous silica and largely crystalline hafnia", "design": {"dopant": "In", "codopant": null, "share": 50}, "added_cations_1e14_per_cm2": {"In": 7.26}, "method": "Learned potentials made this structure. NEP89 quenched the two films, and PET-MAD relaxed them, and then, with every mass set to 25 u, melted the middle of the stack at 5000 K, held it at 3200 K for 4.5 ps, cooled it to 1400 K in 9 ps and then to 100 K, and relaxed it. r²SCAN at 500 eV (PAW, Γ point, dipole correction) then relaxed it for up to 12 steps, towards 0.12 eV/Å. Atoms tagged 0 stayed where the potentials put them, and those tagged 2 moved as one body. The undoped stacks' and crystalline oxides' values were calculated beforehand in the DFT code, with the same PAW files. A threshold shift is the vacuum step of a blank, which is the same stack with a layer of HfO₂, less this stack's.", "check_against_measurements": "This method missed its check: for six elements, differences between mean shifts were 0.32 V off, where 0.25 was allowed and predicting no change gives 0.44. That supports a large change's direction, and not its size. The other quantities are unchecked. No measured shift was compared for In.", "limits": "There is no silicon channel, gate metal or fixed charge, and the layer was put at the interface by hand. The potentials have no explicit long-range electrostatics. PET-MAD's energies favour large dipoles more than r²SCAN's do, so it probably exaggerates differences between layers. The slab's free faces can set its gap. The melt's height is fixed by an assumed volume for each oxide, which the added thickness mostly repeats.", "note": "This is one small glass. Its step scatters from glass to glass by 0.6 to 1.2 V, depending on the layer, so only the mean of many is a prediction. A state's shares are as the DFT code divides it among the atoms, and another division would give other shares.", "zero_of_the_shifts": "The blank only adds HfO₂ to HfO₂, which should shift nothing, yet its vacuum step lies 0.26 ± 0.05 V from that of the stack with no layer, for an unknown cause. So the zero of these shifts is unsure by about that much, and those from the blank were mostly more negative than the measured ones. This layer's mean shift is negative from the blank and positive from the stack with no layer, so the calculation doesn't show which way it moves a threshold.", "threshold_shift_of_all_cells_V": {"mean": -0.026, "standard_error": 0.066, "cells": 124, "mean_from_the_stack_with_no_layer": 0.25}, "r2SCAN": {"vacuum_step_hafnia_less_silica_eV": -2.234, "slab_gap_eV": 3.172, "highest_filled_state_shares": {"Si": 0.02, "O": 0.96, "Hf": 0.0, "In": 0.02}, "lowest_empty_state_shares": {"Si": 0.03, "O": 0.56, "Hf": 0.04, "In": 0.37}, "threshold_shift_V": -0.071, "largest_force_left_eV_per_angstrom": 0.172, "dopants": {"In": {"effective_coordination_number": 5.06, "oxygen_bond_angstrom": 2.141, "share_of_its_oxygens_on_Si": 0.39, "share_of_its_oxygens_on_Hf": 0.74}}, "Si_O_Si_bridges": 40, "oxygens_on_one_Si": 16, "O_O_bonds": 0}, "structure_from_the_learned_potentials": {"cell_angstrom": [10.5, 10.5, 29.0], "elements": "Si O Si Si Si O O Si O O Si O O O O O Si O Si O O O O Si O Si Si O O O O Si O O O Si Si Si O O O Si Si Si Si O Si O O O O O O Si O O Si O O O O O O O O O Si O O Si O O Hf Hf O O O O Hf O Hf O O O O O O O Hf O O O O Hf Hf O O O Hf Hf O O Hf Hf O O O Hf O O O O O O O Hf Hf O Hf O O O O O O O O Hf O Hf O Hf Hf O O Hf O Hf O Hf O Hf Hf O In In O In O O O O O In In O In O In O O In O O", "tags": "00010100000110000111010101100011010000111011011010101100001101001110101121222121112211121121222212212221221122112221221111221112121121122122111111111111111111111111", "positions_angstrom": [[4.517, 4.554, 6.236], [3.075, 4.313, 6.929], [4.161, 9.939, 6.253], [8.657, 4.021, 14.813], [8.043, 7.101, 6.318], [4.4, 0.544, 10.242], [4.951, 3.144, 5.579], [3.866, 0.668, 8.734], [1.1, 3.578, 8.596], [8.564, 9.489, 8.684], [5.426, 1.963, 6.596], [9.446, 7.708, 10.524], [3.913, 2.488, 11.952], [9.339, 2.092, 8.324], [1.422, 2.11, 6.488], [8.844, 5.83, 5.722], [1.598, 0.598, 7.069], [3.312, 8.363, 13.498], [3.833, 0.893, 11.752], [8.4, 9.921, 11.426], [9.036, 8.365, 6.38], [6.551, 2.532, 11.692], [6.899, 2.22, 7.162], [2.956, 8.941, 14.942], [2.257, 0.732, 8.548], [5.789, 6.197, 11.321], [9.27, 9.254, 10.164], [7.51, 6.721, 7.816], [4.508, 1.939, 7.95], [8.569, 0.456, 6.427], [9.979, 1.546, 12.538], [10.019, 3.129, 12.209], [5.689, 4.797, 7.343], [2.176, 7.751, 15.731], [2.621, 10.382, 6.034], [6.006, 6.187, 8.115], [9.541, 4.578, 6.438], [8.461, 1.982, 6.943], [4.609, 7.299, 11.539], [5.903, 6.053, 9.699], [0.932, 3.838, 12.663], [9.264, 9.726, 7.217], [5.292, 3.274, 12.413], [1.716, 6.21, 16.02], [1.624, 3.633, 7.043], [2.283, 0.45, 11.763], [1.334, 9.682, 11.387], [5.227, 0.574, 5.781], [7.067, 6.719, 12.11], [0.638, 4.596, 6.178], [2.383, 6.097, 12.323], [5.017, 7.252, 7.394], [5.341, 8.037, 18.189], [3.135, 7.509, 12.099], [9.304, 4.631, 8.071], [4.519, 5.859, 5.245], [5.155, 7.275, 5.768], [0.322, 10.137, 7.262], [7.513, 3.102, 15.622], [2.309, 8.429, 11.052], [6.736, 7.377, 5.384], [8.851, 3.741, 13.215], [4.384, 8.617, 5.346], [4.37, 9.854, 7.892], [10.008, 3.557, 15.656], [7.561, 0.168, 13.925], [1.292, 5.323, 13.245], [8.979, 3.137, 5.921], [4.004, 0.118, 19.102], [10.008, 3.449, 8.956], [4.904, 0.126, 12.746], [9.796, 3.456, 10.59], [3.609, 2.935, 22.235], [1.911, 6.515, 19.604], [8.852, 1.524, 21.75], [3.611, 1.562, 23.709], [1.862, 4.052, 21.933], [1.816, 8.088, 18.272], [0.11, 2.938, 22.23], [7.006, 0.259, 19.514], [5.383, 1.453, 19.635], [1.653, 0.168, 17.786], [5.358, 1.524, 21.749], [3.607, 6.822, 23.68], [3.386, 2.424, 16.335], [0.058, 2.654, 20.144], [7.221, 8.324, 16.253], [1.864, 9.309, 21.921], [5.348, 6.543, 19.595], [1.355, 2.759, 17.868], [7.11, 4.383, 23.754], [0.194, 5.454, 19.366], [3.606, 4.38, 23.755], [0.112, 8.192, 22.201], [5.358, 5.53, 23.319], [8.858, 4.05, 21.938], [9.074, 8.369, 14.28], [3.615, 9.618, 23.739], [8.862, 0.268, 23.327], [0.14, 9.25, 18.542], [5.357, 4.05, 21.943], [0.112, 4.383, 23.748], [7.112, 8.189, 22.206], [1.625, 1.391, 16.18], [0.109, 6.822, 23.673], [5.355, 6.777, 21.727], [0.145, 6.287, 16.402], [8.863, 6.574, 19.571], [5.367, 9.307, 21.924], [1.862, 6.782, 21.723], [5.453, 5.197, 18.011], [8.487, 5.408, 17.835], [7.107, 1.564, 23.711], [0.114, 9.62, 23.739], [0.111, 1.564, 23.7], [8.852, 1.363, 19.65], [3.614, 8.19, 22.203], [7.107, 6.823, 23.682], [7.086, 4.083, 18.483], [0.147, 0.167, 19.939], [0.043, 7.931, 20.112], [5.542, 2.663, 18.001], [8.854, 6.779, 21.724], [7.116, 9.619, 23.745], [7.123, 2.719, 20.12], [3.619, 7.937, 20.029], [3.5, 2.581, 19.948], [1.861, 5.53, 23.312], [4.278, 9.177, 15.918], [7.107, 2.936, 22.236], [3.551, 5.384, 19.725], [8.851, 7.155, 15.845], [8.859, 5.53, 23.314], [7.23, 7.908, 19.993], [8.738, 2.694, 18.107], [5.364, 0.268, 23.328], [1.865, 1.526, 21.748], [9.599, 10.38, 13.583], [8.862, 9.307, 21.922], [1.865, 0.268, 23.325], [7.118, 5.399, 19.987], [1.653, 1.593, 19.567], [3.637, 8.991, 18.136], [8.159, 5.552, 15.002], [6.81, 0.586, 11.958], [6.17, 9.602, 15.026], [0.495, 9.304, 12.721], [9.005, 7.143, 12.416], [6.481, 0.609, 16.461], [10.216, 0.738, 15.374], [2.363, 5.553, 17.384], [0.253, 9.979, 10.21], [9.146, 7.931, 17.959], [3.635, 3.945, 18.041], [10.349, 4.294, 17.604], [10.446, 6.159, 13.415], [8.488, 1.396, 16.359], [5.237, 4.792, 11.882], [5.424, 2.322, 15.749], [2.247, 10.395, 15.019], [1.989, 5.247, 14.75], [7.225, 9.141, 18.194], [5.299, 3.265, 14.016], [9.055, 0.028, 17.958]]}, "structure_after_r2SCAN": {"cell_angstrom": [10.5, 10.5, 29.0], "elements": "Si O Si Si Si O O Si O O Si O O O O O Si O Si O O O O Si O Si Si O O O O Si O O O Si Si Si O O O Si Si Si Si O Si O O O O O O Si O O Si O O O O O O O O O Si O O Si O O Hf Hf O O O O Hf O Hf O O O O O O O Hf O O O O Hf Hf O O O Hf Hf O O Hf Hf O O O Hf O O O O O O O Hf Hf O Hf O O O O O O O O Hf O Hf O Hf Hf O O Hf O Hf O Hf O Hf Hf O In In O In O O O O O In In O In O In O O In O O", "tags": "00010100000110000111010101100011010000111011011010101100001101001110101121222121112211121121222212212221221122112221221111221112121121122122111111111111111111111111", "positions_angstrom": [[4.517, 4.554, 6.236], [3.075, 4.313, 6.929], [4.161, 9.939, 6.253], [8.229, 3.997, 14.418], [8.043, 7.101, 6.318], [4.371, 0.557, 10.267], [4.951, 3.144, 5.579], [3.866, 0.668, 8.734], [1.1, 3.578, 8.596], [8.564, 9.489, 8.684], [5.426, 1.963, 6.596], [9.048, 7.753, 10.611], [3.5, 2.476, 11.847], [9.339, 2.092, 8.324], [1.422, 2.11, 6.488], [8.844, 5.83, 5.722], [1.598, 0.598, 7.069], [2.928, 8.554, 13.346], [3.575, 0.89, 11.677], [8.119, 10.076, 11.384], [9.036, 8.365, 6.38], [6.124, 2.738, 11.81], [6.899, 2.22, 7.162], [2.077, 9.265, 14.567], [2.257, 0.732, 8.548], [5.414, 6.217, 11.236], [9.018, 9.281, 10.211], [7.51, 6.721, 7.816], [4.508, 1.939, 7.95], [8.569, 0.456, 6.427], [9.784, 1.542, 12.577], [9.916, 3.09, 12.147], [5.689, 4.797, 7.343], [1.146, 8.085, 15.193], [2.621, 10.382, 6.034], [6.006, 6.187, 8.115], [9.541, 4.578, 6.438], [8.461, 1.982, 6.943], [4.343, 7.43, 11.46], [5.836, 6.161, 9.686], [0.805, 3.76, 12.731], [9.264, 9.726, 7.217], [4.747, 3.453, 12.294], [0.935, 6.563, 15.719], [1.624, 3.633, 7.043], [2.094, 0.333, 11.618], [1.082, 9.601, 11.349], [5.227, 0.574, 5.781], [6.61, 6.506, 12.235], [0.638, 4.596, 6.178], [2.284, 6.066, 12.346], [5.017, 7.252, 7.394], [4.449, 8.4, 17.8], [2.853, 7.536, 12.024], [9.304, 4.631, 8.071], [4.519, 5.859, 5.245], [5.155, 7.275, 5.768], [0.322, 10.137, 7.262], [6.972, 3.1, 14.945], [1.946, 8.301, 10.927], [6.736, 7.377, 5.384], [8.635, 3.823, 12.858], [4.384, 8.617, 5.346], [4.37, 9.854, 7.892], [9.545, 3.47, 15.349], [7.174, 0.214, 13.85], [1.074, 5.33, 13.137], [8.979, 3.137, 5.921], [3.058, 0.553, 18.679], [10.008, 3.449, 8.956], [4.626, 0.243, 12.78], [9.796, 3.427, 10.554], [2.704, 3.359, 21.769], [1.04, 6.949, 19.132], [7.947, 1.948, 21.283], [2.706, 1.986, 23.243], [0.956, 4.477, 21.466], [0.915, 8.577, 17.792], [-0.795, 3.362, 21.764], [6.062, 0.64, 19.091], [4.477, 1.839, 19.189], [0.702, 0.719, 17.4], [4.452, 1.948, 21.283], [2.702, 7.246, 23.214], [2.533, 2.716, 15.919], [-0.852, 3.081, 19.644], [6.321, 8.443, 15.764], [0.959, 9.733, 21.455], [4.422, 6.888, 19.166], [0.695, 3.325, 17.523], [6.204, 4.807, 23.287], [-0.701, 5.883, 18.957], [2.701, 4.804, 23.289], [-0.793, 8.616, 21.735], [4.452, 5.955, 22.852], [7.952, 4.474, 21.472], [8.595, 8.316, 14.059], [2.71, 10.042, 23.273], [7.957, 0.692, 22.86], [-0.758, 9.707, 18.058], [4.452, 4.474, 21.477], [-0.794, 4.807, 23.282], [6.207, 8.613, 21.739], [0.715, 1.851, 15.706], [-0.797, 7.246, 23.207], [4.45, 7.202, 21.261], [-0.626, 6.39, 16.084], [7.994, 6.994, 19.134], [4.461, 9.731, 21.458], [0.956, 7.206, 21.256], [4.53, 5.517, 17.597], [7.603, 5.779, 17.351], [6.201, 1.988, 23.244], [-0.792, 10.044, 23.273], [-0.794, 1.988, 23.234], [7.918, 1.745, 19.185], [2.708, 8.614, 21.736], [6.201, 7.247, 23.215], [6.201, 4.45, 18.048], [-0.79, 0.598, 19.481], [-0.857, 8.381, 19.642], [4.74, 2.989, 17.515], [7.948, 7.203, 21.257], [6.211, 10.043, 23.278], [6.218, 3.132, 19.67], [2.696, 8.339, 19.583], [2.645, 3.004, 19.528], [0.956, 5.955, 22.845], [3.307, 9.477, 15.671], [6.201, 3.36, 21.77], [2.663, 5.782, 19.399], [7.984, 7.231, 15.615], [7.954, 5.954, 22.848], [6.383, 8.332, 19.536], [7.83, 3.049, 17.624], [4.459, 0.692, 22.862], [0.96, 1.95, 21.281], [9.227, 10.263, 13.452], [7.956, 9.732, 21.456], [0.96, 0.692, 22.859], [6.239, 5.81, 19.513], [0.784, 2.006, 19.126], [2.754, 9.406, 17.718], [7.787, 5.541, 14.6], [6.596, 0.839, 11.927], [5.248, 9.715, 14.555], [0.309, 9.279, 12.734], [8.548, 6.902, 12.362], [5.523, 0.726, 16.03], [9.481, 0.615, 15.274], [1.68, 6.189, 17.131], [-0.006, 9.989, 10.243], [8.32, 8.27, 17.475], [2.709, 4.333, 17.603], [9.467, 4.533, 17.315], [10.249, 6.154, 13.001], [7.586, 1.358, 15.776], [4.638, 4.837, 11.507], [4.549, 2.503, 15.42], [1.467, 10.78, 14.605], [1.511, 5.422, 14.721], [6.275, 9.493, 17.71], [4.555, 3.718, 13.86], [8.033, 0.334, 17.577]]}, "run_times": ["melt and quench of 2 cells with the learned potential PET-MAD, 64 runs (164 atoms): 2,241 to 4,167 s each on 4 vCPUs (AMD EPYC, Intel Xeon).", "r²SCAN relaxation, 127 runs (164 atoms): 98 to 1,196 s each on 16 vCPUs (AMD EPYC, Intel Xeon).", "HSE06 single point, 4 runs (164 atoms): 420 to 508 s each on 16 vCPUs (AMD EPYC)."]}